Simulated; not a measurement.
{"formula": "TiO2", "space_group": "P4_2/mnm", "property": "point defect", "of": {"defect": "O vacancy"}, "method": {"name": "DD-RSH-CAM supercell at one k-point, with the atoms relaxed from where r²SCAN left them after a search in PBEsol, and corrected for its size, with r²SCAN's changes of energy in a larger supercell of 192 atoms", "program": "Our DFT code for the hybrid's energies, with VASP 6.6.1 for the search and the defect's orbitals, our DFT code for the band gap and the permittivities, and pydefect 0.10.1 for the correction", "known_error": "Seven anion vacancies' levels were 0.2 eV from measured ones on average; those tests had no larger supercell and no relaxation in the hybrid. Those checks against measurement, and any on this hybrid's levels in the notes, took its energies from VASP, and weren't repeated with our DFT code's, which are used here."}, "notes": ["The remaining notes are on the crystal's structure and ground state.", "A real form can lie above another if it is made at high pressure or temperature. DFT can also misrank two forms, as r²SCAN puts rutile above anatase, and hcp Co above bcc.", "The gap in r²SCAN is typically 20 to 30% too narrow, by our tests."], "caution": "Some of these results are doubtful; see the notes after them.", "values": {"host_band_gap_eV": 4.08, "stable_charges": [2, 1, 0], "further_charges_may_be_stable": true, "transition_levels": [{"charges": "+2/+1", "above_valence_band_eV": 3.42, "below_conduction_band_eV": 0.66}, {"charges": "+1/0", "above_valence_band_eV": null, "below_conduction_band_eV": null}]}, "structure": {"cell": {"a": 4.597, "c": 2.954}, "sites": [["Ti", "2a", 0, 0, 0], ["O", "4f", 0.3046, 0.3046, 0]], "relaxed_in": "r²SCAN", "starting_structure": "a measured one from the Crystallography Open Database"}, "ground_state": {"method": "r²SCAN", "program": "our DFT code", "energy_above_hull_meV_per_atom": 14, "magnetic_order": "none"}, "notes_on_the_results": {"notes": ["Charges from +2 to 0 were calculated, in a supercell of 78 atoms whose images lie 9.7 Å apart. There, at one mean-value k-point, away from Γ, VASP relaxed five defect structures with PBEsol, and then, with r²SCAN, the best at each charge that the defect held. A relaxation stops, often at its first step in the second functional, once it is predicted to gain under 4 meV more in the first or 8 meV in the second, and that gain is counted. One that runs out of steps may have up to 50 meV left. The size correction (after Kumagai and Oba) uses a static permittivity of over 200.", "VASP then relaxed the perfect cell and two of the defect's structures in DD-RSH-CAM, on the same lattice. The perfect cell's atoms moved by up to 0.02 Å, which gained 0.12 eV, and the defect's structures were given the same moves beforehand. The valence-band top is the perfect cell's highest level, moved by r²SCAN's step from its k-point to the true top. The gap of 4.08 eV is DD-RSH-CAM's by our DFT code on r²SCAN's structure, plus the 0.03 eV by which relaxing widened it at the cell's k-point. DD-RSH-CAM's share of exact exchange falls from 100% at short range to 14% at long range, which is the inverse of the crystal's electronic permittivity, and is half way between at 0.3 Å. Where a band edge is made of d levels whose shell isn't full, DD-RSH-CAM's gap can be far too wide: by 1 to 3 eV in the monoxides from MnO to NiO (Liu et al., 2020, J. Phys.: Condens. Matter 32, 015502). In our tests it is 0.7 eV too wide in TiO₂, whose shell is empty, and in LiCoO₂, whose cobalt has no moment, it is 6.5 eV where HSE06 gives 4.2. Our DFT code then relaxed each of VASP's DD-RSH-CAM supercells further, with its own PAW files, starting from VASP's spins, and sought no other spin. The hybrid's structures, energies and forces, the potentials for its size corrections and the perfect cell's moves, gain and levels are all our DFT code's. VASP's runs give only the shapes and heights of the defect's orbitals, which decide whether a state counts, and the atoms' shares of the spin.", "With r²SCAN, VASP also relaxed the states that are stable or nearly so in a larger supercell, of 192 atoms whose images lie 13.0 Å apart, and corrected them likewise. That changed their energies by +0.05 eV at +2 and +0.11 eV at +1. DD-RSH-CAM wasn't run in that cell, and its energies at those charges are given the same changes.", "As the Fermi level rises through the gap, the defect's charge goes from +2 to +1, then 0. (+2/+1) lies 3.42 eV above the valence-band top and 0.66 eV below the conduction-band bottom. (+1/0) isn't settled: at a charge of 0, a further electron may well be held like the one before it, but this method can't show by how much. It isn't known whether the defect can turn negative.", "Counting from the valence-band top, the study from r²SCAN's energies, in HSE06's gap of 3.4 eV, has (+2/+1) at 3.16 eV; (+1/0) not settled. That puts (+2/+1) 0.22 eV below HSE06's conduction-band bottom. That study's energy at a charge of +1 isn't plain r²SCAN's, whose self-interaction tends to spread a carrier. The trapped electron's energy is taken from its orbital, as calculated in the same structure without that carrier.", "At a charge of +2, its 3 nearest Ti (at first 1.94 to 1.99 Å away) move about 0.3 Å outwards. At a charge of +1, with one unpaired electron and 88% of the atoms' spin on one Ti, its 3 nearest Ti (at first 1.94 to 1.99 Å away) move about 0.3 Å outwards.", "No figures are given for its capture of a hole at a charge of +1, since this study doesn't settle them.", "The remaining notes are on the crystal's structure and ground state.", "The crystal lies 14 meV per atom above another structure of this formula, a measured one (COD 7206075) in space group I4_1/amd."]}, "run_times": {"this_property": ["Our DFT code, r²SCAN DFPT permittivity and Born charges with their ground state (6 atoms, 216 k-points, 216-point k-mesh for the density and further k-points of its own for the field's response): 11 s on 4 vCPUs (AMD EPYC).", "Our DFT code, RPA@r²SCAN dielectric matrix at one q-point with its ground state (6 atoms, 8 k-points, 560 empty bands, 150 eV screening cutoff): 6 s on 4 vCPUs (AMD EPYC).", "Our DFT code, DD-RSH-CAM single point (6 atoms, 200 k-points): 11 s on 16 vCPUs (AMD EPYC).", "Our DFT code, DD-RSH-CAM's screened stand-in single point with band energies (6 atoms, 200 k-points, bands at 3 k-points): 23 s on 16 vCPUs (AMD EPYC).", "Our DFT code, r²SCAN single point (6 atoms, 144 k-points): 5 s on 4 vCPUs (AMD EPYC).", "Our DFT code, HSE06 single point with band energies (6 atoms, 200 k-points, bands at 3 k-points): 17 s on 16 vCPUs (AMD EPYC).", "Our DFT code, r²SCAN single point with band energies (6 atoms, 490 k-points, bands at 4 k-points): 9 s on 4 vCPUs (Intel Xeon).", "Our DFT code, r²SCAN DFPT Γ-point phonons, permittivity and Born charges with their ground state (6 atoms, 216 k-points, 216-point k-mesh for the density and further k-points of its own for the field's response): 23 s on 4 vCPUs (AMD EPYC).", "Our DFT code, r²SCAN DFPT Γ-point phonons with their ground state (6 atoms, 882 k-points): 14 s on 16 vCPUs (AMD EPYC).", "pydefect, finite-size charge corrections, 18 runs: 2 to 4 s each on 4 vCPUs, summing to 44 s.", "Our DFT code, DD-RSH-CAM single point of a supercell, 2 runs (1 k-point): 6.0 min (77 atoms) and 6.4 min (78 atoms) on 4 vCPUs (Intel Xeon).", "Our DFT code, DD-RSH-CAM further relaxation of a supercell's atoms, 3 runs (1 k-point): from 14 min (77 atoms, 6 steps) to 2.3 h (77 atoms, spin-polarised, 8 steps) on 4 vCPUs (Intel Xeon), summing to 3.0 h.", "Its runs, timed or not, include those on the perfect crystal, and the semilocal search for the defect's structures."]}}